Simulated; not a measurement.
{"formula": "Ta2WCo9", "space_group": "P4/mmm", "property": "orbital make-up of the electronic states", "method": {"name": "r²SCAN, with Löwdin's projections of the states", "program": "our DFT code", "known_error": "In our tests on 61 crystals, our DFT code and VASP agreed within 0.05 eV on a centre and 1 point on a share nine times in ten, but another choice of orbitals often changes a share by 10 to 60% of itself, and typically moves a centre by 0.1 eV, or by 0.3 for an early metal's d and 0.7 for a metal's p."}, "notes": ["Our DFT code projects the states on free atoms' orbitals, made orthogonal by Löwdin's method, and our own script averages over energy, so counts and shares are approximate.", "A shell's centre is the mean energy of the middle 80% of its filled states, over all its element's atoms, and its marks are the means around their 10% and 90% points. Its count includes its share of the bonds, so a formally empty shell has one too.", "Energies are from the Fermi level, and states are counted down to −12 eV, or −17 for Ta 5d and W 5d. A shell may have gaps between its marks, so its centre is a mean and needn't be a level. Weight in a distant band can pull a mark far out, and the centre too.", "Densities of states are of both spins, and are converged to about 5%, except beside narrow peaks and in dips. Those at the Fermi level are averaged over about 0.1 eV, so beside a steep edge they take in its tail.", "The rest of the states lies in shells that aren't named, such as most elements' outer s, or in no orbital, as between the atoms. Most metals' empty p shells aren't projected on, so their neighbours' counts and shares take in part of that weight.", "These states are calculated without spin–orbit coupling, which would split Ta 5d and W 5d.", "The remaining notes are on the crystal's structure and ground state.", "r²SCAN puts the magnetic metals Cr, Fe and Co too low in energy beside many of their compounds, so one that has been made can seem unstable, most of all where that element is among its competing phases.", "r²SCAN can give a metal moments that are too large, or that the real one lacks, and can choose the wrong order."], "values": {"filled_shells": {"Ta 5d": {"electrons_per_atom": 4.1, "centre_eV": -3.35, "lower_mark_eV": -5.2, "upper_mark_eV": -1.3}, "W 5d": {"electrons_per_atom": 5.0, "centre_eV": -3.75, "lower_mark_eV": -5.4, "upper_mark_eV": -1.4}, "Co 3d": {"electrons_per_atom": 7.9, "centre_eV": -2.0, "lower_mark_eV": -4.1, "upper_mark_eV": -0.5}}, "states_at_the_fermi_level_per_eV_per_atom": 0.47, "mean_states_per_eV_per_atom_in_ranges_from_the_fermi_level": {"−1.5 to 0 eV": 1.7, "−0.3 to 0 eV": 0.89, "0 to 0.3 eV": 0.3, "0 to 1.5 eV": 0.75}, "shares_at_the_fermi_level_percent": {"Co 3d": 87, "Ta 5d": 3, "W 5d": 2, "the rest": 8}, "states_at_the_fermi_level_per_eV_per_atom_of_its_element": {"Ta 5d": 0.081, "W 5d": 0.098, "Co 3d": 0.55}}, "structure": {"cell": {"a": 3.6, "c": 10.798}, "sites": [["Ta", "2g", 0, 0, 0.3324], ["W", "1a", 0, 0, 0], ["Co", "1c", 0.5, 0.5, 0], ["Co", "2e", 0, 0.5, 0.5], ["Co", "2h", 0.5, 0.5, 0.3307], ["Co", "4i", 0, 0.5, 0.1614]], "relaxed_in": "r²SCAN", "starting_structure": "a calculated one from the Alexandria database"}, "ground_state": {"method": "r²SCAN", "program": "our DFT code", "energy_above_hull_meV_per_atom": 59, "magnetic_order": "ferromagnetic"}, "notes_on_the_results": {"notes": ["Within 1.5 eV of the Fermi level the density of states, per eV and atom and averaged over about 0.1 eV, is highest (2.08) at −1.45 eV. Within 1.5 eV of the Fermi level it is lowest (0.22) at +0.30 eV."]}, "run_times": {"this_property": ["Our DFT code, r²SCAN single point with density of states (12 atoms, 400 k-points, 1,944-point k-mesh for the density of states, spin-polarised): 75 s on 16 vCPUs (AMD EPYC)."]}}